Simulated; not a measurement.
{"formula": "Mg30CoFeO32", "space_group": "P4/mmm", "property": "magnetic ground state among collinear orders", "method": {"name": "r²SCAN+U (U = 2.3 eV on Co and 2.5 eV on Fe)", "program": "dft", "known_error": "On oxides and halides with a U in our tests, it told rightly whether a magnet has a net moment or is an antiferromagnet in 158 of 184, missed measured ordered moments by 0.3 μB on average, and gave an order to 10 of 11 that really have none. Its competing phases and elements may have used any of our builds. Put on one zero, their energies agreed within 0.13 meV per atom in nine of ten, but about one magnetic run in fifty ended in another state."}, "notes": ["The moments are spins alone, and a site's is that within a sphere whose radius is about 0.4 of its atom's shortest bond.", "A label such as O1 counts that element's sites, in the structure's order.", "In our tests on oxides, the gap in r²SCAN with a U missed measured ones by 0.5 eV on average, and was about as often too wide as too narrow."], "caution": "Some of these results are doubtful; see the notes after them.", "structure": {"cell": {"a": 8.419, "c": 8.431}, "sites": [["Mg", "1a", 0, 0, 0], ["Mg", "1c", 0.5, 0.5, 0], ["Mg", "2e", 0, 0.5, 0.5], ["Mg", "2f", 0, 0.5, 0], ["Mg", "4j", 0.25, 0.25, 0], ["Mg", "4k", 0.2493, 0.2493, 0.5], ["Mg", "8s", 0.25, 0, 0.25], ["Mg", "8t", 0.25, 0.5, 0.2495], ["Co", "1b", 0, 0, 0.5], ["Fe", "1d", 0.5, 0.5, 0.5], ["O", "2g", 0, 0, 0.2471], ["O", "2h", 0.5, 0.5, 0.2434], ["O", "4i", 0, 0.5, 0.2497], ["O", "4l", 0.25, 0, 0], ["O", "4m", 0.2526, 0, 0.5], ["O", "4n", 0.2491, 0.5, 0], ["O", "4o", 0.2466, 0.5, 0.5], ["O", "8r", 0.2499, 0.2499, 0.2505]], "relaxed_in": "r²SCAN+U (U = 2.3 eV on Co and 2.5 eV on Fe)", "starting_structure": "a calculated one from the Materials Project"}, "values": {"magnetic_order": "ferrimagnetic", "kind_of_order_is_decided_in_this_method": false, "net_moment_μB_per_formula_unit": 1.0, "magnetisation_T": 0.02, "site_moments_μB": {"Co": -2.61, "Fe": 3.46, "O1": -0.04, "O2": 0.04, "O5": -0.04, "O7": 0.04}, "list_of_orders": [{"order": "spins opposed in all of the Co–Fe pairs at 5.95 Å and all of the Co–Co pairs at 8.43 Å", "energy_meV_per_magnetic_atom": -1.4}, {"order": "the ground state's order (spins opposed in all of the Co–Fe pairs at 5.95 Å and none of the Co–Co pairs at 8.43 Å)", "energy_meV_per_magnetic_atom": -1.4}, {"order": "spins opposed in half of the Co–Fe pairs at 5.95 Å and none of the Co–Co pairs at 8.43 Å", "energy_meV_per_magnetic_atom": -0.7}, {"order": "parallel spins", "energy_meV_per_magnetic_atom": 0}]}, "ground_state": {"method": "r²SCAN+U", "program": "dft", "energy_above_hull_meV_per_atom": 6}, "notes_on_the_results": {"notes": ["By their coarse meshes of k-points, the list's energies can be several meV off.", "The lowest calculated mixture of competing phases rests on the fitted energy of Co, with which that metal's compounds are usually off by 0.1 eV for each of its atoms, and seldom by over 0.3. Alloys and other metal-rich compounds of Co are left out in r²SCAN+U, and one of them might lower the mixture.", "The magnetic order is undecided, since the lowest states are too close to rank with confidence. One of them has opposed spins and no net moment, and the values are for another. Spins are opposed in all of the Co–Fe pairs at 5.95 Å and in none of the Co–Co pairs at 8.42 Å.", "This is the lowest state found from seven collinear starts. The list's distances and energies, per Co or Fe atom, are from rougher runs with fewer k-points, on the structure relaxed from parallel spins. With the full k-points, and relaxed only where that promised a gain, this state lies 1.4 meV per Co or Fe atom below parallel spins. Relaxing this order promised next to no gain, so its structure is the one to which the parallel start relaxed. The list leaves out further states, from −0.7 up.", "The electrons with a U may settle in several states, and this is the lowest that a search found in this cell. The orbitals with a U have less symmetry than the starting structure, and the atoms were free to follow."]}}